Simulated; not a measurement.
{"formula": "AgCu2PSe4", "space_group": "I-42m", "property": "point defect", "of": {"defect": "Mg on Cu's site"}, "method": {"name": "DD-RSH-CAM supercell at one k-point, with the atoms held where r²SCAN left them after a search in PBEsol, and corrected for its size", "program": "VASP 6.6.1, with our DFT code for the band gap and the permittivities, and pydefect 0.10.1 for the correction", "known_error": "Seventeen donors' levels were 0.19 eV from measured ones on average, but the six deeper than 0.1 eV were 0.4 off and the worst 1.7."}, "notes": ["Those differ slightly, which adds to the error of any difference between the runs, and can by itself fail a check.", "Charges from +1 to −1 were calculated, in a supercell of 48 atoms whose images lie 10.5 Å apart. There, at one mean-value k-point, away from Γ, VASP relaxed nine defect structures with PBEsol, and then, with r²SCAN, the best at each charge that the defect held. A relaxation stops, often at its first step in the second functional, once it is predicted to gain under 4 meV more in the first or 8 meV in the second, and that gain is counted. One that runs out of steps may have up to 50 meV left. The size correction (after Kumagai and Oba) uses a static permittivity of 12.1 to 12.3 by axis, from our DFT code's perturbation theory with r²SCAN. That functional gives this crystal a direct gap of only 0.53 eV, so the permittivity is a rough one, from a coarse k-mesh that avoids the points of high symmetry.", "Only the nearest neighbours are listed, so longer bonds may be left out.", "A shallow level's depth isn't the hybrid's own, since the model takes its mass and permittivity from the study in r²SCAN.", "The remaining notes are on the crystal's structure and ground state.", "r²SCAN puts Cu's and Ag's filled d levels too high, so such a compound's gap is typically 0.6 to 1.1 eV too narrow, and can close."], "caution": "Some of these results are doubtful; see the notes after them.", "values": {"host_band_gap_eV": 1.57, "stable_charges": [1, 0], "further_charges_may_be_stable": true, "transition_levels": [{"charges": "+1/0", "above_valence_band_eV": 1.56, "below_conduction_band_eV": 0.01, "kind": "shallow donor"}]}, "structure": {"cell": {"a": 5.788, "c": 10.389}, "sites": [["Ag", "2a", 0, 0, 0], ["Cu", "4d", 0, 0.5, 0.25], ["P", "2b", 0, 0, 0.5], ["Se", "8i", 0.2214, 0.2214, 0.3693]], "relaxed_in": "r²SCAN", "starting_structure": "a calculated one from the Alexandria database"}, "ground_state": {"method": "r²SCAN", "program": "our DFT code", "energy_above_hull_meV_per_atom": 0, "magnetic_order": "none"}, "notes_on_the_results": {"notes": ["VASP then ran DD-RSH-CAM on three of the defect's structures and on the perfect cell, with the atoms held. Those are the states that were stable in r²SCAN or might become so, and the hybrid hasn't tested any other charge. The valence-band top is the perfect cell's highest level, moved by r²SCAN's step from its k-point to the true top, and the gap of 1.6 eV is DD-RSH-CAM's by our DFT code. DD-RSH-CAM's share of exact exchange falls from 100% at short range to 9% at long range, which is the inverse of the crystal's electronic permittivity, and is half way between at 0.4 Å. In our tests DD-RSH-CAM gives Cu₂O its measured gap, but makes those of CuCl, CuBr and CuI 0.5 to 0.8 eV too wide.", "As the Fermi level rises through the gap, the defect's charge goes from +1 to 0. (+1/0) is shallow: no deeper state of its electron was found, and a hydrogen-like model with a calculated band mass of 0.13 free-electron masses binds it by roughly 0.012 eV. No negative state was found to be stable in the gap (though the crossing (+1/−1) lies only 0.28 eV inside the conduction band).", "Counting from the valence-band top, the study from r²SCAN's energies, in HSE06's gap of 1.3 eV, has (+1/0) shallow, about 0.012 eV from the conduction-band bottom by a hydrogen-like model.", "At a charge of +1, it has 4 Se at 2.54 Å, where Cu had 4 Se at 2.40 Å.", "At a charge of −1 the extra electrons spread widely from each of the search's usual starting structures that settled in PBEsol, whose conduction band lies too low. So four distorted starting structures were relaxed again at a k-point where that band lies 0.19 eV higher. The lowest structure that kept those electrons localised gave no such state back at the usual k-point, with its atoms held. A DX centre isn't ruled out."]}, "run_times": {"this_property": ["Our DFT code, r²SCAN DFPT permittivity and Born charges with their ground state (8 atoms, 245 k-points, further k-points of its own for the field's response): 48 s on 16 vCPUs (AMD EPYC).", "Our DFT code, RPA@r²SCAN dielectric matrix at one q-point with its ground state (8 atoms, 4 k-points, 726 empty bands, 150 eV screening cutoff): 12 s on 16 vCPUs (AMD EPYC).", "Our DFT code, DD-RSH-CAM single point (8 atoms, 5×5×5 k-mesh): 64 s on 16 vCPUs (AMD EPYC).", "Our DFT code, DD-RSH-CAM's screened stand-in single point with band energies (8 atoms, 5×5×5 k-mesh, bands at 4 k-points): 1.8 min on 16 vCPUs (AMD EPYC).", "Our DFT code, r²SCAN single point (8 atoms, 75 k-points): 7 s on 4 vCPUs (AMD EPYC).", "Our DFT code, HSE06 single point with band energies (8 atoms, 5×5×5 k-mesh, bands at 4 k-points): 80 s on 16 vCPUs (AMD EPYC).", "Our DFT code, r²SCAN single point with band energies (8 atoms, 5×5×5 k-mesh, bands at 4 k-points): 10 s on 4 vCPUs (AMD EPYC).", "Our DFT code, r²SCAN DFPT permittivity and Born charges with their ground state (8 atoms, 75 k-points): 11 min on 4 vCPUs (AMD EPYC).", "Our DFT code, r²SCAN DFPT Γ-point phonons with their ground state (8 atoms, 75 k-points): 11 min on 16 vCPUs (AMD EPYC).", "pydefect, finite-size charge corrections, 11 runs: 2 to 3 s each on 4 vCPUs, summing to 25 s.", "Its runs, timed or not, include those on the perfect crystal, and the semilocal search for the defect's structures."]}}